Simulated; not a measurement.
{"formula": "FrCuNiF6", "space_group": "Imma", "property": "Bader charges", "method": {"name": "r²SCAN+U (U = 2.4 eV on Ni), with Bader's analysis of the density", "program": "our DFT code", "known_error": "In our tests on over 100 crystals, our DFT code's and VASP's mean charges of an element differed by 0.01 e in the median, and by about 0.3 e at most, in perchlorates, where our DFT code's match a calculation with all the electrons."}, "notes": ["Sites are numbered by element in the order of the structure's list, and are given only where an element's atoms differ by 0.05 e or more.", "A Bader charge is not an oxidation state: in a salt it's usually smaller, and in an alloy it also counts how the atoms share the space.", "Our own script averages the atoms' charges, and gives any maximum of the density on a bond between two like atoms of a non-metal or metalloid to those atoms.", "Electrons between the atoms, as in an electride, count as an atom's unless the density has a maximum there.", "The values leave out spin–orbit coupling.", "The remaining notes are on the crystal's structure and ground state.", "Nearly all the compounds of Fr from which the hull is built are copies of like elements' compounds, so a missing competing phase is likelier than usual.", "r²SCAN+U can choose the wrong magnetic order, or give one to a crystal that really has none."], "caution": "The crystal's structure or ground state is in some doubt; see the notes after the results.", "values": {"mean_charges_e": {"Fr": 0.96, "Cu": 1.73, "Ni": 1.56, "F": -0.71}, "charges_of_unlike_sites_e": {"F1": -0.75, "F2": -0.67, "F3": -0.71}, "mean_basin_volumes_Å3": {"Fr": 38.8, "Cu": 7.1, "Ni": 8.3, "F": 13.3}}, "structure": {"cell": {"a": 7.246, "b": 7.199, "c": 10.295}, "sites": [["Fr", "4e", 0, 0.25, 0.6232], ["Cu", "4a", 0, 0, 0], ["Ni", "4c", 0.25, 0.25, 0.25], ["F", "4e", 0, 0.25, 0.3214], ["F", "4e", 0, 0.25, 0.9343], ["F", "16j", 0.1862, 0.0538, 0.123]], "relaxed_in": "r²SCAN+U (U = 2.4 eV on Ni)", "starting_structure": "a guess, made by putting other elements into another crystal's structure, with its cell estimated from like compounds, by learned potentials and a fit to DFT's volumes"}, "ground_state": {"method": "r²SCAN+U", "program": "our DFT code", "energy_above_hull_meV_per_atom": 0, "magnetic_order": "ferrimagnetic"}, "notes_on_the_results": {"notes": ["The remaining notes are on the crystal's structure and ground state.", "The crystal comes out as a metal with its U, which suits insulators: a U favours moments, and an order of charges or orbitals that would open a gap can be missed."]}, "run_times": {"this_property": ["Our DFT code, r²SCAN+U single point with Bader charges (18 atoms, 384 k-points, spin-polarised): 2.0 min on 16 vCPUs (Intel Xeon)."]}}